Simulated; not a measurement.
{"formula": "Ag2ICl4", "space_group": "C2/m", "property": "plasma frequency and Fermi velocity", "method": {"name": "r²SCAN+rVV10", "program": "The DFT code and BoltzTraP2 26.3.1", "known_error": "In our tests on 28 metals, its plasma frequencies missed the measured ones by 13% in the median and were mostly too high, most of all in the magnets Fe and FeSn, at 1.7 and 2.6 times the measured."}, "notes": ["BoltzTraP2 interpolated the bands from 431 irreducible k-points. The sums over the Fermi surface are at 300 K, without spin–orbit coupling. The plasma frequency is Drude's, unscreened. All electrons are taken to have one mean free path λ, which isn't calculated. Correlations that make electrons heavier are left out."], "caution": "Some of these results are doubtful; see the notes after them.", "values": {"plasma_frequency_eV": 1.22, "rms_fermi_velocity_1e5_m_per_s": 1.49, "resistivity_times_mean_free_path_1e-16_ohm_m2": 55.2, "lowest_plasma_frequency_eV": 0.42, "highest_plasma_frequency_eV": 1.99, "resistivity_times_mean_free_path_along_best_axis_1e-16_ohm_m2": 21.6, "resistivity_times_mean_free_path_along_worst_axis_1e-16_ohm_m2": 313}, "structure": {"cell": {"a": 18.167, "b": 3.878, "c": 12.524, "beta": 119.25}, "sites": [["Ag", "4i", 0.1048, 0, 0.2775], ["Ag", "4i", 0.3844, 0, 1.0458], ["I", "4i", 0.3031, 0, 0.3327], ["Cl", "4i", 0.066, 0, 0.8078], ["Cl", "4i", 0.2396, 0, 0.1055], ["Cl", "4i", 0.4113, 0, 0.8616], ["Cl", "4i", 0.3637, 0, 0.5676]], "relaxed_in": "r²SCAN+rVV10", "starting_structure": "a calculated one from the Alexandria database"}, "ground_state": {"method": "r²SCAN+rVV10", "program": "dft", "energy_above_hull_meV_per_atom": 58, "magnetic_order": "none"}, "notes_on_the_results": {"notes": ["The plasma frequency is 1.99 eV along b, 0.54 at 5° from c and 0.42 at 5° from the normal to the bc plane, with a root mean square of 1.22. On their own k-mesh, these sums have 0.70 states per eV and atom at the Fermi level.", "The resistivity times λ is 21.6 × 10⁻¹⁶ Ω m² along b, 203 at 19° from c and 313 at 19° from the normal to the bc plane, with a harmonic mean of 55.2.", "Its free electrons move almost only along one direction. Such a metal often opens a gap by a Peierls distortion, which needs a larger cell or less symmetry than the relaxation allows.", "The remaining notes are on the crystal's structure and ground state.", "The crystal's relaxation moved far from the starting structure.", "By the formula's charges, there are holes on its Ag or its anions, which r²SCAN+rVV10 may spread too far. So the real crystal may have moments or a gap, as most other salts with such holes do in our calculations."]}, "run_times": {"this_property": ["r²SCAN+rVV10 single point with band energies, 5 runs (14 atoms, 120 k-points): from 7 s (bands at 64 k-points) to 31 s (bands at 320 k-points) on 16 vCPUs, summing to 1.7 min.", "BoltzTraP2, band interpolation and Boltzmann transport, 3 runs (14 atoms, 8 bands): from 2 s (64 irreducible k-points) to 3 s (431 irreducible k-points) on 4 vCPUs (AMD EPYC), summing to 7 s.", "Together these used 28 vCPU-minutes."]}}